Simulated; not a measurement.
{"formula": "Mg6PtIn3", "space_group": "Pnnm", "property": "plasma frequency and Fermi velocity", "method": {"name": "r²SCAN", "program": "The DFT code and BoltzTraP2 26.3.1", "known_error": "In our tests on 28 metals, its plasma frequencies missed the measured ones by 13% in the median and were mostly too high, most of all in the magnets Fe and FeSn, at 1.7 and 2.6 times the measured."}, "notes": ["BoltzTraP2 interpolated the bands from 1512 irreducible k-points. The sums over the Fermi surface are at 300 K, without spin–orbit coupling. The plasma frequency is Drude's, unscreened. All electrons are taken to have one mean free path λ, which isn't calculated. Correlations that make electrons heavier are left out."], "values": {"plasma_frequency_eV": 4.91, "rms_fermi_velocity_1e5_m_per_s": 7.75, "resistivity_times_mean_free_path_1e-16_ohm_m2": 16.7, "lowest_plasma_frequency_eV": 4.4, "highest_plasma_frequency_eV": 5.66, "resistivity_times_mean_free_path_along_best_axis_1e-16_ohm_m2": 12.7, "resistivity_times_mean_free_path_along_worst_axis_1e-16_ohm_m2": 21.1}, "structure": {"cell": {"a": 8.574, "b": 11.224, "c": 4.578}, "sites": [["Mg", "4g", 0.0269, 0.2347, 0], ["Mg", "4g", 0.2824, 0.8856, 0], ["Mg", "4g", 0.352, 0.5638, 0], ["Pt", "2a", 0, 0, 0], ["In", "2c", 0, 0.5, 0], ["In", "4g", 0.3515, 0.1697, 0]], "relaxed_in": "r²SCAN", "starting_structure": "a calculated one from the Alexandria database"}, "ground_state": {"method": "r²SCAN", "program": "dft", "energy_above_hull_meV_per_atom": 60, "magnetic_order": "none"}, "notes_on_the_results": {"notes": ["The plasma frequency is 5.66 eV along c, 4.57 along a and 4.40 along b, with a root mean square of 4.91. On their own k-mesh, these sums have 0.34 states per eV and atom at the Fermi level.", "The resistivity times λ is 12.7 × 10⁻¹⁶ Ω m² along c, 18.8 along a and 21.1 along b, with a harmonic mean of 16.7."]}, "run_times": {"this_property": ["r²SCAN single point with band energies, 10 runs (20 atoms, 120 k-points): from 11 s (bands at 96 k-points) to 95 s (bands at 320 k-points) on 16 vCPUs, summing to 8.2 min.", "BoltzTraP2, band interpolation and Boltzmann transport, 5 runs (20 atoms): from 8 s (11 bands, 40 irreducible k-points) to 18 s (12 bands, 1,512 irreducible k-points) on 4 vCPUs (Intel Xeon), summing to 50 s.", "Together these used 2.2 vCPU-hours."]}}